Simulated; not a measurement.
{"formula": "Sr2VO(AsO4)2", "space_group": "Cc", "property": "refractive index and optical absorption", "method": {"name": "r²SCAN+U by independent particles, moved to HSE06's gap, without excitons, local fields, phonons or spin–orbit coupling", "program": "dft", "known_error": "We have no test on magnets, and in our tests on 54 other crystals with direct gaps over 1.2 eV, it missed the refractive index measured below the gap by 3% on average."}, "notes": ["In a magnet one shift for all transitions is crude, and those within an ion's own shell, which colour many such crystals, are missing.", "The onsets share the error of HSE06's gap. In our tests on seven magnetic oxides of Ti or V, HSE06's gap was 0.9 to 2.2 eV wider than the measured one.", "The remaining notes are on the crystal's structure and ground state.", "r²SCAN+U can choose the wrong magnetic order, or give one to a crystal that really has none.", "A U can give moments to a compound with one d electron that really has none, as it does the metal SrVO₃, and VO₂, whose ions really pair."], "caution": "Some of these results are doubtful; see the notes after them.", "values": {"refractive_index_at_long_wavelengths": 1.84, "electronic_permittivity": 3.39, "refractive_index_at_589_nm": 1.87, "refractive_index_at_589_nm_by_polarisation": {"at 19° from c": 1.84, "along b": 1.85, "at 50° from a": 1.93}, "birefringence_at_long_wavelengths": 0.087, "birefringence_at_589_nm": 0.098, "abbe_number": 38, "onset_of_direct_absorption_at_1_per_μm_eV": 4.47, "onset_above_band_gap_eV": 1.23, "onset_of_direct_absorption_at_10_per_μm_eV": 5.46, "direct_absorption_at_589_nm_per_μm": 0, "efficiency_of_an_ideal_solar_cell_0.5_μm_thick_by_direct_absorption_percent": 0.7}, "structure": {"cell": {"a": 7.52, "b": 16.302, "c": 6.883, "beta": 120.27}, "sites": [["Sr", "4a", 0, 0.0447, 0], ["Sr", "4a", 0.0018, 0.3756, 0.4964], ["V", "4a", 0.2239, 0.2447, 0.2221], ["As", "4a", 0.0022, 0.4224, 0], ["As", "4a", 0.002, 0.1623, 0.5014], ["O", "4a", 0.1134, 0.1023, 0.7305], ["O", "4a", 0.1415, 0.3606, 0.2302], ["O", "4a", 0.172, 0.2258, 0.48], ["O", "4a", 0.1715, 0.4812, 0.9773], ["O", "4a", 0.3292, 0.0219, 0.5242], ["O", "4a", 0.3383, 0.2702, 0.0203], ["O", "4a", 0.37, 0.1386, 0.2675], ["O", "4a", 0.3865, 0.3983, 0.774], ["O", "4a", 0.5036, 0.2871, 0.5095]], "relaxed_in": "r²SCAN+U (U = 1 eV on V)", "starting_structure": "a calculated one from the Materials Project"}, "ground_state": {"method": "r²SCAN+U", "program": "dft", "energy_above_hull_meV_per_atom": 0, "magnetic_order": "ferromagnetic", "kind_of_order_is_decided_in_this_method": false}, "notes_on_the_results": {"notes": ["Every transition is moved up by 1.60 eV, which makes the least direct gap 3.24 eV, as in HSE06. That is also its band gap.", "The transition across r²SCAN+U's least direct gap, at Γ, is forbidden or nearly so: its Kane energy 2|p|²/m is under 0.01 eV. The first transition at that point whose mean Kane energy is 1 eV or more lies 3.02 eV higher.", "Direct absorption that is under 1 per μm, but can still matter in a thick piece, begins at the least direct gap of 3.24 eV.", "Some polarisation reaches 1 per μm at 3.42 eV, but from 3.62 to 4.45 eV none does, and only at 4.69 eV do they all. The first polarisation lies at 44° from a and the last at 5° from c, 71° apart. In between, the strongest absorption falls back to 0.18 per μm, at 4.38 eV.", "Up to 10 eV, the mean ε₂, smoothed by 0.1 eV, has a peak of 2.9 at 8.2 eV.", "A weaker band lies below the main absorption, and the onset at 1 per μm may be either's.", "The remaining notes are on the crystal's structure and ground state.", "The magnetic order is undecided, since the lowest states are too close to rank with confidence.", "The gap depends on the order: in r²SCAN+U and on the same k-points, another state, with opposed spins and no net moment, has a gap that is 0.09 eV wider."]}, "run_times": {"this_property": ["HSE06 single point with band energies (28 atoms, 3×3×3 k-mesh, bands at 6 k-points, spin-polarised): 97 s on 16 vCPUs (AMD EPYC).", "r²SCAN+U single point with independent-particle optics (28 atoms, 128 k-points, 64-point k-mesh for the optics, 228 bands, k·p interpolation between the k-points, spin-polarised): 2.7 min on 16 vCPUs (AMD EPYC).", "r²SCAN+U single point with independent-particle optics (28 atoms, 128 k-points, 1 k-point for the optics, 70 empty bands, spin-polarised): 2.0 min on 16 vCPUs (AMD EPYC).", "Together these used 1.7 vCPU-hours."]}}